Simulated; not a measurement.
{"formula": "Ni4CoPdSe8", "space_group": "F-43m", "property": "magnetic ground state among collinear orders", "method": {"name": "r²SCAN", "program": "dft", "known_error": "On metals of V to Ni other than oxides and halides in our tests, it told rightly whether a magnet has a net moment or is an antiferromagnet in 82 of 96, made strong magnets' net moments 14% too large on average, and gave moments to 13 of 22 that have no magnetic order. Its competing phases and elements may have used any of our builds. Put on one zero, their energies agreed within 0.13 meV per atom in nine of ten, but about one magnetic run in fifty ended in another state."}, "notes": ["The moments are spins alone, and a site's is that within a sphere whose radius is about 0.4 of its atom's shortest bond.", "A label such as Se1 counts that element's sites, in the structure's order.", "Moments that are too large can reverse the polarisation's sign, as they do in iron.", "In our tests r²SCAN made most magnetic metals' net moments too large, a few by over half. A weak moment can be several times too large, and even a large one may not be real.", "Without a U, r²SCAN can turn an insulating sulfide or selenide with moments into a metal, as r²SCAN did GaV₄S₈ in our tests, though most such metals had no gap in HSE06 either."], "caution": "Some of these results are doubtful; see the notes after them.", "values": {"magnetic_order": "ferrimagnetic", "kind_of_order_is_decided_in_this_method": true, "net_moment_μB_per_formula_unit": 0.27, "magnetisation_T": 0.012, "site_moments_μB": {"Ni": -0.55, "Co": 1.94, "Pd": 0.17, "Se1": 0.03}, "spin_polarisation_at_fermi_level_percent": -48, "list_of_orders": [{"order": "parallel spins on Co with Ni opposed", "energy_meV_per_magnetic_atom": 0}, {"order": "spins opposed in half of the Co–Co pairs at 7.15 Å (0.2 to 0.6 μB on Ni)", "energy_meV_per_magnetic_atom": 23}, {"order": "spins opposed in 2/3 of the Co–Co pairs at 7.15 Å (0.3 μB on Ni)", "energy_meV_per_magnetic_atom": 39}, {"order": "no moments", "energy_meV_per_magnetic_atom": 100}]}, "structure": {"cell": {"a": 10.108}, "sites": [["Ni", "16e", 0.6247, 0.6247, 0.6247], ["Co", "4a", 0, 0, 0], ["Pd", "4c", 0.25, 0.25, 0.25], ["Se", "16e", 0.3885, 0.3885, 0.3885], ["Se", "16e", 0.8662, 0.8662, 0.8662]], "relaxed_in": "r²SCAN", "starting_structure": "a calculated one, made by putting other elements into a structure from the Materials Project or the Crystallography Open Database and relaxing it with the learned potential PET-OMat"}, "ground_state": {"method": "r²SCAN", "program": "dft", "energy_above_hull_meV_per_atom": 24}, "notes_on_the_results": {"notes": ["By their coarse meshes of k-points, the list's energies can be several meV off.", "The polarisation is averaged over about 0.1 eV, and is negative since it favours the minority spin.", "Spins are parallel out to 3.58 Å, and opposed in all of the Co–Ni pairs at 4.19 Å.", "This is the lowest state found from 19 collinear starts. The list's distances and energies, per Ni or Co atom, are from rougher runs with fewer k-points, on the structure relaxed from parallel spins. With the two compared states relaxed and with the full k-points, the best other state whose large spins aren't parallel lies 22 meV per Ni or Co atom higher."]}}